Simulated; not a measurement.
{"material": "amorphous SiO₂/largely crystalline HfO₂ with an oxide layer of P", "family": "dipole layers between amorphous silica and largely crystalline hafnia", "design": {"dopant": "P", "codopant": null, "share": 50}, "added_cations_1e14_per_cm2": {"P": 7.26}, "method": "Learned potentials made this structure. NEP89 quenched the two films, and PET-MAD relaxed them, and then, with every mass set to 25 u, melted the middle of the stack at 5000 K, held it at 3200 K for 4.5 ps, cooled it to 1400 K in 9 ps and then to 100 K, and relaxed it. r²SCAN at 500 eV (PAW, Γ point, dipole correction) then relaxed it for up to 12 steps, towards 0.12 eV/Å. Atoms tagged 0 stayed where the potentials put them, and those tagged 2 moved as one body. The undoped stacks' and crystalline oxides' values were calculated beforehand in the DFT code, with the same PAW files. A threshold shift is the vacuum step of a blank, which is the same stack with a layer of HfO₂, less this stack's. In trials with P alone, no chain of bonds joined the silica to the hafnia in 3 of 16 cells. The shift of such a cell is that of two separate faces with the oxide between them, and not of a bonded gate stack.", "check_against_measurements": "This method missed its check: for six elements, differences between mean shifts were 0.32 V off, where 0.25 was allowed and predicting no change gives 0.44. That supports a large change's direction, and not its size. The other quantities are unchecked. No measured shift was compared for P.", "limits": "There is no silicon channel, gate metal or fixed charge, and the layer was put at the interface by hand. The potentials have no explicit long-range electrostatics. PET-MAD's energies favour large dipoles more than r²SCAN's do, so it probably exaggerates differences between layers. The slab's free faces can set its gap. The melt's height is fixed by an assumed volume for each oxide, which the added thickness mostly repeats.", "note": "This is one small glass. Its step scatters from glass to glass by 0.6 to 1.2 V, depending on the layer, so only the mean of many is a prediction. A state's shares are as the DFT code divides it among the atoms, and another division would give other shares.", "zero_of_the_shifts": "The blank only adds HfO₂ to HfO₂, which should shift nothing, yet its vacuum step lies 0.26 ± 0.05 V from that of the stack with no layer, for an unknown cause. So the zero of these shifts is unsure by about that much, and those from the blank were mostly more negative than the measured ones.", "threshold_shift_of_all_cells_V": {"mean": -0.386, "standard_error": 0.126, "cells": 123, "mean_from_the_stack_with_no_layer": -0.117}, "r2SCAN": {"vacuum_step_hafnia_less_silica_eV": -5.316, "slab_gap_eV": 0.859, "highest_filled_state_shares": {"O": 0.95, "Si": 0.05, "Hf": 0.0, "P": 0.0}, "lowest_empty_state_shares": {"O": 0.4, "Si": 0.0, "Hf": 0.6, "P": 0.0}, "threshold_shift_V": 3.614, "largest_force_left_eV_per_angstrom": 0.083, "dopants": {"P": {"effective_coordination_number": 3.82, "oxygen_bond_angstrom": 1.536, "share_of_its_oxygens_on_Si": 0.04, "share_of_its_oxygens_on_Hf": 0.7}}, "Si_O_Si_bridges": 48, "oxygens_on_one_Si": 1, "O_O_bonds": 0}, "structure_from_the_learned_potentials": {"cell_angstrom": [10.5, 10.5, 30.0], "elements": "O O O O O Si Si Si Si O Si Si O O O O O O O O Si Si O O Si Si O O O O Si O O Si Si O O Si O O Si Si Si Si O Si O O O O O O Si Si O O O Si O O O O O Si O O O O O Si O O Hf O Hf Hf Hf Hf O O O O O O O O O O O Hf O O O O O O O O O O O O O O Hf Hf Hf O O O O O Hf Hf Hf O O O O O Hf Hf Hf Hf Hf Hf O Hf O Hf Hf O O O O O Hf Hf O O Hf O O O O P O O P P P O O P O O P O O P O O O O O O P O O O O O", "tags": "0110100111100100111001010110001111000011111110111000011100000000001110012211112111212112212221211212122112122121212112121221222211221111212221121111111111111111111111111111", "positions_angstrom": [[1.5, 6.109, 8.463], [10.448, 2.118, 11.504], [0.005, 9.935, 11.7], [9.453, 1.032, 5.136], [9.804, 7.372, 11.823], [4.208, 8.184, 6.142], [9.647, 2.476, 5.931], [8.778, 6.07, 11.2], [0.444, 8.389, 11.292], [3.763, 9.425, 10.45], [7.998, 3.929, 9.338], [3.072, 6.487, 8.33], [7.533, 4.379, 7.833], [9.673, 4.788, 11.868], [8.498, 3.562, 5.518], [2.8, 2.696, 7.456], [2.405, 1.727, 9.805], [1.48, 4.012, 10.725], [4.752, 7.563, 12.037], [9.347, 2.106, 7.494], [7.524, 4.675, 6.246], [10.396, 3.664, 10.942], [7.769, 8.031, 7.575], [4.216, 3.739, 10.238], [6.704, 9.218, 7.605], [0.157, 6.974, 8.822], [7.416, 6.686, 12.118], [3.265, 4.152, 5.371], [8.193, 6.123, 5.862], [9.105, 8.671, 5.335], [2.774, 3.047, 10.719], [6.142, 2.724, 12.049], [9.388, 0.497, 9.589], [6.9, 1.676, 11.083], [9.963, 10.041, 5.648], [0.976, 9.902, 5.128], [5.645, 8.907, 6.42], [2.952, 1.328, 8.32], [5.845, 0.502, 10.782], [3.413, 2.866, 12.25], [5.876, 6.499, 12.547], [3.484, 7.933, 11.052], [9.669, 0.729, 11.173], [4.832, 3.623, 11.792], [9.473, 6.288, 9.645], [2.338, 2.895, 5.899], [8.177, 0.967, 11.794], [3.538, 6.824, 9.858], [7.582, 5.038, 10.42], [3.351, 7.867, 7.495], [0.69, 3.065, 5.767], [9.98, 10.101, 7.27], [4.397, 5.188, 6.009], [4.968, 10.205, 9.719], [5.894, 9.098, 8.993], [5.176, 5.05, 12.445], [5.934, 4.643, 5.806], [2.359, 10.478, 5.743], [3.961, 5.355, 7.578], [3.424, 9.337, 5.322], [2.252, 0.192, 7.376], [2.692, 1.472, 5.149], [4.458, 0.77, 8.584], [8.807, 7.499, 6.468], [10.143, 7.243, 7.331], [4.354, 6.725, 5.394], [0.582, 8.305, 9.655], [9.601, 3.627, 9.524], [7.282, 2.488, 9.715], [9.003, 0.622, 8.052], [7.481, 0.161, 7.622], [2.007, 8.039, 11.778], [3.995, 4.981, 24.443], [5.145, 3.23, 24.868], [8.16, 8.547, 20.812], [8.858, 5.331, 17.307], [3.122, 7.893, 17.487], [0.534, 10.018, 19.543], [10.395, 3.24, 24.872], [0.014, 1.499, 19.712], [1.382, 6.65, 21.055], [1.682, 3.139, 21.142], [2.703, 3.238, 24.818], [0.047, 7.392, 15.03], [5.465, 4.981, 23.054], [9.336, 3.645, 18.049], [9.39, 6.661, 21.421], [5.464, 8.483, 23.051], [10.391, 10.239, 24.866], [5.969, 10.43, 19.318], [7.949, 10.237, 24.817], [7.991, 8.487, 22.86], [5.466, 1.484, 23.049], [7.542, 1.176, 19.265], [2.7, 10.234, 24.814], [9.538, 10.079, 20.958], [2.057, 4.701, 19.177], [2.744, 1.49, 22.859], [9.056, 7.492, 17.056], [2.742, 8.488, 22.855], [6.718, 3.327, 21.017], [5.142, 10.233, 24.864], [5.14, 6.731, 24.866], [7.512, 5.67, 18.854], [5.733, 6.893, 19.057], [1.33, 10.239, 23.341], [2.984, 1.507, 20.789], [7.993, 4.985, 22.862], [10.391, 6.736, 24.868], [4.101, 6.82, 20.741], [7.948, 6.74, 24.817], [5.082, 0.491, 14.872], [6.583, 3.234, 23.342], [8.692, 1.448, 20.753], [1.333, 3.24, 23.343], [6.944, 10.156, 21.262], [6.841, 6.743, 21.134], [7.995, 1.489, 22.861], [10.14, 8.066, 19.688], [7.952, 3.237, 24.819], [3.113, 5.045, 20.701], [3.992, 8.482, 24.44], [9.243, 8.486, 24.445], [8.165, 5.066, 20.703], [6.579, 6.733, 23.343], [9.246, 4.986, 24.446], [2.698, 6.738, 24.81], [3.998, 1.483, 24.442], [2.128, 8.683, 19.22], [0.424, 3.463, 19.241], [6.581, 10.235, 23.342], [0.214, 8.488, 23.055], [4.204, 3.25, 21.372], [9.325, 3.444, 20.807], [4.172, 6.367, 17.994], [4.984, 2.059, 19.476], [9.246, 1.488, 24.446], [3.386, 8.712, 20.736], [0.216, 1.492, 23.055], [2.744, 4.983, 22.857], [1.328, 6.737, 23.339], [1.798, 10.308, 21.21], [4.629, 8.681, 19.016], [0.214, 4.987, 23.053], [8.007, 7.844, 14.866], [2.086, 1.383, 17.34], [10.139, 5.582, 19.435], [1.142, 0.344, 16.584], [1.046, 6.635, 16.101], [5.336, 3.289, 20.292], [6.828, 6.811, 15.45], [2.473, 6.604, 15.656], [7.082, 8.62, 19.166], [9.979, 0.285, 16.612], [1.423, 2.705, 17.504], [4.365, 10.479, 20.791], [0.018, 6.754, 20.355], [9.752, 10.112, 17.954], [0.264, 5.37, 16.425], [4.546, 0.206, 16.184], [3.395, 1.418, 16.554], [6.235, 7.345, 16.715], [3.68, 9.427, 16.363], [5.476, 0.292, 17.404], [1.088, 7.576, 17.323], [2.336, 0.807, 18.781], [9.3, 8.078, 15.694], [5.081, 4.648, 19.653], [9.378, 1.524, 16.188], [5.9, 6.739, 14.254], [9.639, 9.59, 15.572], [7.591, 5.488, 15.725]]}, "structure_after_r2SCAN": {"cell_angstrom": [10.5, 10.5, 30.0], "elements": "O O O O O Si Si Si Si O Si Si O O O O O O O O Si Si O O Si Si O O O O Si O O Si Si O O Si O O Si Si Si Si O Si O O O O O O Si Si O O O Si O O O O O Si O O O O O Si O O Hf O Hf Hf Hf Hf O O O O O O O O O O O Hf O O O O O O O O O O O O O O Hf Hf Hf O O O O O Hf Hf Hf O O O O O Hf Hf Hf Hf Hf Hf O Hf O Hf Hf O O O O O Hf Hf O O Hf O O O O P O O P P P O O P O O P O O P O O O O O O P O O O O O", "tags": "0110100111100100111001010110001111000011111110111000011100000000001110012211112111212112212221211212122112122121212112121221222211221111212221121111111111111111111111111111", "positions_angstrom": [[1.5, 6.109, 8.463], [10.419, 2.101, 11.548], [-0.064, 9.92, 11.726], [9.453, 1.032, 5.136], [9.805, 7.349, 11.817], [4.208, 8.184, 6.142], [9.647, 2.476, 5.931], [8.782, 6.043, 11.141], [0.409, 8.394, 11.264], [3.702, 9.45, 10.386], [7.972, 3.896, 9.321], [3.072, 6.487, 8.33], [7.533, 4.379, 7.833], [9.649, 4.773, 11.882], [8.498, 3.562, 5.518], [2.8, 2.696, 7.456], [2.406, 1.728, 9.818], [1.449, 4.001, 10.748], [4.729, 7.639, 11.959], [9.347, 2.106, 7.494], [7.524, 4.675, 6.246], [10.369, 3.639, 10.955], [7.769, 8.031, 7.575], [4.184, 3.766, 10.213], [6.704, 9.218, 7.605], [0.163, 6.971, 8.803], [7.41, 6.738, 11.994], [3.265, 4.152, 5.371], [8.193, 6.123, 5.862], [9.105, 8.671, 5.335], [2.756, 3.056, 10.707], [6.117, 2.768, 12.035], [9.368, 0.498, 9.602], [6.845, 1.679, 11.076], [9.963, 10.041, 5.648], [0.976, 9.902, 5.128], [5.645, 8.907, 6.42], [2.952, 1.328, 8.32], [5.774, 0.509, 10.824], [3.405, 2.916, 12.248], [5.858, 6.559, 12.355], [3.432, 7.974, 10.991], [9.62, 0.73, 11.176], [4.813, 3.664, 11.748], [9.5, 6.252, 9.634], [2.338, 2.895, 5.899], [8.128, 0.98, 11.8], [3.519, 6.815, 9.866], [7.573, 5.012, 10.407], [3.351, 7.867, 7.495], [0.69, 3.065, 5.767], [9.98, 10.101, 7.27], [4.397, 5.188, 6.009], [4.958, 10.208, 9.704], [5.911, 9.107, 9.014], [5.159, 5.112, 12.394], [5.934, 4.643, 5.806], [2.359, 10.478, 5.743], [3.961, 5.355, 7.578], [3.424, 9.337, 5.322], [2.252, 0.192, 7.376], [2.692, 1.472, 5.149], [4.458, 0.77, 8.584], [8.807, 7.499, 6.468], [10.143, 7.243, 7.331], [4.354, 6.725, 5.394], [0.548, 8.316, 9.641], [9.568, 3.578, 9.553], [7.23, 2.468, 9.702], [9.003, 0.622, 8.052], [7.481, 0.161, 7.622], [1.977, 8.07, 11.766], [4.443, 5.172, 23.831], [5.593, 3.421, 24.256], [8.594, 8.738, 20.195], [9.263, 5.472, 16.675], [3.48, 8.042, 16.816], [0.954, 10.21, 18.911], [10.843, 3.431, 24.26], [0.43, 1.688, 19.103], [1.806, 6.832, 20.441], [2.112, 3.314, 20.543], [3.151, 3.429, 24.207], [0.347, 7.599, 14.445], [5.913, 5.173, 22.442], [9.714, 3.819, 17.5], [9.831, 6.839, 20.816], [5.912, 8.674, 22.44], [10.839, 10.43, 24.255], [6.386, 10.623, 18.698], [8.397, 10.428, 24.206], [8.439, 8.678, 22.248], [5.914, 1.676, 22.437], [7.958, 1.375, 18.659], [3.148, 10.426, 24.203], [9.972, 10.272, 20.348], [2.482, 4.86, 18.572], [3.192, 1.681, 22.248], [9.423, 7.639, 16.494], [3.19, 8.68, 22.243], [7.135, 3.522, 20.411], [5.59, 10.425, 24.252], [5.588, 6.923, 24.255], [7.945, 5.842, 18.263], [6.158, 7.081, 18.404], [1.778, 10.431, 22.73], [3.412, 1.698, 20.159], [8.441, 5.177, 22.25], [10.839, 6.927, 24.256], [4.504, 7.019, 20.196], [8.396, 6.931, 24.206], [5.528, 0.627, 14.288], [7.032, 3.425, 22.73], [9.113, 1.632, 20.131], [1.781, 3.431, 22.732], [7.388, 10.353, 20.667], [7.29, 6.938, 20.537], [8.443, 1.68, 22.249], [10.574, 8.258, 19.094], [8.4, 3.428, 24.207], [3.541, 5.25, 20.075], [4.441, 8.674, 23.828], [9.691, 8.678, 23.834], [8.598, 5.249, 20.075], [7.027, 6.924, 22.731], [9.694, 5.177, 23.834], [3.147, 6.93, 24.199], [4.446, 1.674, 23.831], [2.547, 8.87, 18.581], [0.836, 3.638, 18.617], [7.029, 10.426, 22.73], [0.662, 8.68, 22.444], [4.633, 3.442, 20.779], [9.75, 3.63, 20.231], [4.505, 6.556, 17.469], [5.399, 2.275, 18.866], [9.695, 1.68, 23.835], [3.811, 8.904, 20.088], [0.664, 1.683, 22.444], [3.192, 5.175, 22.246], [1.776, 6.929, 22.727], [2.23, 10.503, 20.593], [5.068, 8.872, 18.445], [0.662, 5.179, 22.442], [8.235, 8.043, 14.398], [2.46, 1.571, 16.697], [10.576, 5.774, 18.818], [1.497, 0.523, 15.985], [1.38, 6.841, 15.471], [5.752, 3.493, 19.688], [7.114, 6.995, 15.029], [2.809, 6.848, 15.018], [7.524, 8.843, 18.572], [10.325, 0.472, 16.016], [1.806, 2.898, 16.873], [4.795, 10.689, 20.192], [0.442, 6.938, 19.739], [10.135, 10.296, 17.37], [0.638, 5.55, 15.788], [4.924, 0.395, 15.575], [3.759, 1.596, 15.897], [6.662, 7.534, 16.368], [4.056, 9.625, 15.787], [5.809, 0.506, 16.836], [1.443, 7.737, 16.73], [2.742, 1.008, 18.152], [9.594, 8.258, 15.132], [5.508, 4.855, 19.065], [9.719, 1.716, 15.622], [5.976, 6.933, 14.064], [9.926, 9.772, 15.012], [7.883, 5.669, 15.222]]}, "run_times": ["melt and quench of 2 cells with the learned potential PET-MAD, 64 runs (172 atoms): 2,562 to 6,478 s each on 4 vCPUs (AMD EPYC, Intel Xeon).", "r²SCAN relaxation, 127 runs (172 atoms): 106 to 929 s each on 16 vCPUs (AMD EPYC, Intel Xeon).", "HSE06 single point, 4 runs (172 atoms): 365 to 768 s each on 16 vCPUs (AMD EPYC, Intel Xeon)."]}